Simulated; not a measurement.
{"series": "I on Si's site in different crystals", "what_changes": "the host, in order of its band gap", "about": "These values are gathered from the members' own records, and the series may have further members that aren't given here. A pair of members is compared in the methods that have both. The methods disagree on it if two put it in opposite orders, each by more than any stated margin, and it's otherwise too close to tell if one is within that margin. Signs are counted likewise. A percentage is null where the mean size is within the margin. Agreement between methods doesn't show that they're right.", "quantities": [{"quantity": "the donor level, at which it stops being positive, in eV below the conduction-band bottom", "methods_and_checks": ["Each member is one guest atom in a supercell at one k-point, corrected for the cell's size, and usually by a larger cell in r²SCAN, which in narrow gaps has four. With VASP its structures were searched for in PBEsol and relaxed in r²SCAN, with rVV10 where that is named. The hybrids HSE06 and DD-RSH-CAM, in our DFT code, start mainly from those and from each other's, and r²SCAN's levels are set against HSE06's band edges, so the three aren't independent. Spin–orbit coupling is left out. Where an element has several sites, members may be on different ones. A value that isn't settled is left out, and the members' own records have further doubts. On 104 measured levels r²SCAN was 14% of the gap off on average, which passed our mark. It missed on 3d metals on a site and in Ge. On 105 measured levels HSE06 was 13% of the gap off on average, which passed our mark. It missed on 3d metals on a site, on interstitials and in Ge. On 98 measured levels DD-RSH-CAM was 16% of the gap off on average, which passed our mark. It missed on 3d metals on a site, on interstitials, in Ge, on single acceptors, on interstitial hydrogen and on 3d metals. The tests of the method as it's run here weren't blind: the calculation, and our rules for which values count, were refined after results on those cases had been seen, though nothing was fitted to them. In earlier blind tests against measurement, all three passed our mark on hydrogen and missed it on single donors, and r²SCAN passed it on 3d metals and missed it on single acceptors. A level in the gap is never negative, so the tally of signs says nothing here."], "members": [{"member": "MoSi2 (P6_222)", "note": "It is (+1/−1) in HSE06 and DD-RSH-CAM. It isn't settled in r²SCAN.", "HSE06": 0.16, "DD-RSH-CAM": 0.07}, {"member": "RuSi (P2_13)", "note": "None is counted, though there may be one, in r²SCAN. It isn't settled in HSE06 and DD-RSH-CAM."}, {"member": "Si (Fd-3m)", "r²SCAN": 0.15, "HSE06": 0.15, "DD-RSH-CAM": 0.12}], "agreement": {"margin": 0.05, "all methods": {"on_each_member's_sign": {"agree": 2, "disagree": 0}, "on_each_pair's_order": {"agree": 0, "disagree": 0, "too_close_to_tell": 1}}, "DD-RSH-CAM against HSE06": {"on_each_member's_sign": {"agree": 2, "disagree": 0}, "on_each_pair's_order": {"agree": 0, "disagree": 0, "too_close_to_tell": 1}, "mean_difference": -0.06, "mean_absolute_difference_as_percent_of_the_mean_size": 38.7, "mean_absolute_difference_in_changes_between_members_as_percent_of_their_mean_size": null}}}, {"quantity": "formation energy from the elements at 0 K, with the Fermi level in mid-gap, in eV", "methods_and_checks": ["The guest comes from its element at 0 K, and any atom that it replaces returns to its own, so no compound limits their chemical potentials. The Fermi level is in the middle of HSE06's gap, and each method has its own lowest charge there. The elements have r²SCAN's structures and magnetic orders in each method, but for weak moments and moves worth under 0.05 eV, and any change that r²SCAN found in a larger supercell is added in each. Unless it's noted otherwise, the r²SCAN and rev-vdW-DF2 values are VASP's, shifted by our DFT code's difference from it on single points in r²SCAN. The HSE06 value comes from the same code and supercells as its levels, with no dispersion forces. The rev-vdW-DF2 value comes from single points in VASP on r²SCAN's structures and spins, at each charge within 0.5 eV of the lowest in r²SCAN. HSE06's and rev-vdW-DF2's formation energies haven't been checked against measurements."], "members": [{"member": "MoSi2 (P6_222)", "note": "The charge in mid-gap is +3 in r²SCAN, −1 in rev-vdW-DF2.", "r²SCAN": 7.47, "rev-vdW-DF2": 7.12}, {"member": "RuSi (P2_13)", "r²SCAN": 6.03, "HSE06": 6.18, "rev-vdW-DF2": 5.72}, {"member": "Si (Fd-3m)", "r²SCAN": 3.69, "HSE06": 3.77, "rev-vdW-DF2": 3.35}], "agreement": {"margin": 0.1, "all methods": {"on_each_member's_sign": {"agree": 3, "disagree": 0}, "on_each_pair's_order": {"agree": 3, "disagree": 0}}, "rev-vdW-DF2 against r²SCAN": {"on_each_member's_sign": {"agree": 3, "disagree": 0}, "on_each_pair's_order": {"agree": 3, "disagree": 0}, "mean_difference": -0.333, "mean_absolute_difference_as_percent_of_the_mean_size": 5.8, "mean_absolute_difference_in_changes_between_members_as_percent_of_their_mean_size": 1.1}, "HSE06 against r²SCAN": {"on_each_member's_sign": {"agree": 2, "disagree": 0}, "on_each_pair's_order": {"agree": 1, "disagree": 0}, "mean_difference": 0.115, "mean_absolute_difference_as_percent_of_the_mean_size": 2.4, "mean_absolute_difference_in_changes_between_members_as_percent_of_their_mean_size": 3.0}}}]}